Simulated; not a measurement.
{"formula": "Li2SrPaF8", "space_group": "I-4", "property": "band gap", "method": {"name": "HSE06, without phonons or spin–orbit coupling", "program": "dft", "known_error": "We have no test on such magnets, and in our tests on four magnetic dioxides of actinides HSE06 missed the measured gap by 0.3 eV on average."}, "notes": ["Spin–orbit coupling, which is left out, splits a partly filled f shell, and may change this gap markedly.", "The remaining notes are on the crystal's structure and ground state.", "Few compounds of Pa have been made, so a missing competing phase is likelier than usual.", "A partly filled 5f shell has several states in r²SCAN, and a calculation can end in one that is up to 0.1 eV per atom above the lowest, with another gap and another ranking of the magnetic orders.", "r²SCAN puts the filled 5f levels of protactinium too high and the empty ones too low, so the real gap may be much wider than r²SCAN's, as it was by 1.5 to 2 eV in our tests of three dioxides.", "r²SCAN can choose the wrong magnetic order, or give one to a crystal that really has none."], "caution": "The crystal's structure or ground state is in some doubt; see the notes after the results.", "values": {"band_gap_eV": 3.37, "gap_type": "direct", "valence_top_at": "Γ", "conduction_bottom_at": "Γ", "least_direct_gap_eV": 3.37, "band_gap_with_spin_orbit_eV": null, "sizes_of_the_largest_moments_within_atomic_spheres_μB": {"Pa": 0.82}}, "structure": {"cell": {"a": 5.289, "c": 11.462}, "sites": [["Li", "2a", 0, 0, 0], ["Li", "2c", 0, 0.5, 0.25], ["Sr", "2b", 0, 0, 0.5], ["Pa", "2d", 0, 0.5, 0.75], ["F", "8g", 0.1397, 0.2731, 0.9137], ["F", "8g", 0.1624, 0.7788, 0.3203]], "relaxed_in": "r²SCAN", "starting_structure": "a calculated one from the Alexandria database"}, "ground_state": {"method": "r²SCAN", "program": "dft", "energy_above_hull_meV_per_atom": 0, "band_gap_eV": 1.02, "band_gap_with_spin_orbit_eV": 0.88, "magnetic_order": "ferromagnetic", "kind_of_order_is_decided_in_this_method": false}, "notes_on_the_results": {"notes": ["Both edges belong to the majority spin.", "HSE06 with spin–orbit coupling isn't set up here for magnets. The change that the coupling makes in r²SCAN would leave a gap of 3.22 eV, but what it does to this partly filled shell there needn't hold in HSE06.", "The remaining notes are on the crystal's structure and ground state.", "The ground state's moments on protactinium are the spins alone, without the orbital moments that spin–orbit coupling brings. The real moments on protactinium, and their order, may be quite different, or they may vanish.", "The magnetic order is undecided, since the lowest states are too close to rank with confidence."]}, "run_times": {"this_property": ["HSE06 single point, 2 runs (12 atoms, 4×4×4 k-mesh, spin-polarised): 39 to 59 s each on 16 vCPUs (Intel Xeon).", "PBEsol+U single point, 2 runs (12 atoms, 16 k-points, spin-polarised): 4 to 10 s each on 4 vCPUs (Intel Xeon).", "PBEsol+U search for the lowest filling of the orbitals (12 atoms, 16 k-points, spin-polarised, light settings): 24 s on 4 vCPUs (Intel Xeon).", "Together these used 29 vCPU-minutes."]}}